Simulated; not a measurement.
{"material": "AlN with Li on 4.17% of the cation sites and P on 4.17% of the cation sites, stress-free", "wanted": "its permittivity, stiffness and piezoelectric constants", "series": ["AlN with 2 Li on cation sites and 2 X on cation sites, in a cell of 48 formula units, stress-free: the element X changes", "AlN with n Li on cation sites and n P on cation sites, in a cell of 48 formula units, stress-free: the number n changes"], "method": "Plane-wave PAW DFT in our DFT code, at 0 K, in a neutral periodic cell of 48 formula units, Al44Li2P2N48, with a smooth cutoff centred at 570 eV (510 in HSE06). Structures were searched with the learned potential PET-MAD, and relaxed on the forces of r²SCAN+rVV10. The cations are in one fixed quasi-random arrangement. The cell's a and c are relaxed, and it keeps its hexagonal shape. Values in r²SCAN, PBEsol, LDA and HSE06 are each relaxed again in that functional, on its own lattice. Gaps are between the last filled and the first empty level on four k-points that include Γ, after a search for lower electronic states. Optical permittivities and Born charges are by perturbation theory, on k-points that our DFT code refines. The ions' harmonic response, the stiffness and the Berry phases are by finite differences on the k-point (¼, ¼, ¼), and in HSE06 on those four points.", "definitions": "Permittivities are relative and at fixed strain, stiffnesses are at fixed field, and piezoelectric constants are the proper ones. All are those of one domain, with no part from moving walls, hopping defects or a change of phase. Axis 3 is c, from a cation to the anion that it bonds along c, and the tensors are averaged about it. d33f = e33/C33 and e31f = e31 − e33·C13/C33 are a clamped film's, kt² = e33²/(e33² + ε₀·ε33·C33), and the sound speed is the longitudinal one at open circuit. The effective polar frequency is that at which one vibration with all the Born charges' strength would give the ions' part of the permittivity. The shifts are means along axis 3, for a field or a strain along it, and linearity is tested only there. Coordinations are Hoppe's effective ones.", "known_errors": ["Mean errors of r²SCAN+rVV10 against measurements at room temperature, with marks that were set beforehand: undoped wurtzites' stiffness, 5% on 15 values (mark 10%); undoped wurtzites' piezoelectric constants, 17% on 6 values (mark 20%); undoped wurtzites' static permittivity, 8% on 5 values (mark 15%); AlScN's stiffness, 5% on 14 values (mark 10%) and 8% on 6 changes with doping (mark 50%); AlScN's piezoelectric constants e, 10% on 11 values (mark 20%) and 22% on 2 changes with doping (mark 50%); AlScN's piezoelectric constants d, 13% on 7 values (mark 30%); d33 in wurtzite alloys other than AlScN, 57% on 4 values (mark 30%), which misses; their gain in d33, 37% on 6 changes with doping (mark 50%); AlN alloys' coupling, 36% on 7 values (mark 30%) and 65% on 2 changes with doping (mark 50%), which misses; AlN alloys' sound speed, 6% on 5 values (mark 7%) and 20% on 3 changes with doping (mark 50%); AlN alloys' static permittivity, 19% on 8 values (mark 20%); wurtzites' optical permittivity, 12% on 11 values (mark 10%) and 37% on 5 changes with doping (mark 50%), which misses.", "For AlN and its alloys alone, the sizes were off by these amounts: static permittivity −35 to +15% (9 values); constants e −13 to +24% (14 values); constants d −22 to +28% (9 values); coupling −4 to +94% (7 values); stiffness −16 to +14% (19 values); optical permittivity −6 to −3% (3 values).", "Most alloys' measured values are films' or resonators', and laboratories differ by up to about half, so that error may not all be the method's. Strained films, GaN's piezoelectric constants and hosts other than AlN, GaN and ZnO weren't checked against measurements.", "Against denser k-meshes, in three alloys, the semilocal permittivities, stiffnesses and e33 moved by 0.2% at most, and the shears' e by under 2%.", "In 8 polar cells VASP, along our DFT code's patterns of shifts, differed on average by 12.6% in the ions' part of ε33, 1.2% in e33 and 0.3% in C33.", "In 12 nitride alloys, the standard deviation between two or three quasi-random arrangements was 0 to 8% in e33, 1 to 12% in d33f and 0 to 5% in ε33."], "phases": {"wurtzite": {"static_permittivity_33": {"r²SCAN+rVV10": 9.57, "r²SCAN": 9.6, "PBEsol": 10.28, "LDA": 10.01, "HSE06": 9.59}, "static_permittivity_11": {"r²SCAN+rVV10": 8.04, "r²SCAN": 8.07, "PBEsol": 8.58, "LDA": 8.37, "HSE06": 8.01}, "optical_permittivity_33": {"r²SCAN+rVV10": 4.41, "r²SCAN": 4.39, "PBEsol": 4.81, "LDA": 4.71, "HSE06": 4.32}, "optical_permittivity_11": {"r²SCAN+rVV10": 4.22, "r²SCAN": 4.21, "PBEsol": 4.58, "LDA": 4.49, "HSE06": 4.15}, "e33_C_per_m2": {"r²SCAN+rVV10": 1.51, "r²SCAN": 1.46, "PBEsol": 1.6, "LDA": 1.67, "HSE06": 1.53}, "e31_C_per_m2": {"r²SCAN+rVV10": -0.6, "r²SCAN": -0.57, "PBEsol": -0.64, "LDA": -0.67, "HSE06": -0.6}, "e15_C_per_m2": {"r²SCAN+rVV10": -0.3, "r²SCAN": -0.29, "PBEsol": -0.33, "LDA": -0.35, "HSE06": -0.31}, "d33_pm_per_V": {"r²SCAN+rVV10": 5.4, "r²SCAN": 5.2, "PBEsol": 6.5, "LDA": 6.4, "HSE06": 5.6}, "d31_pm_per_V": {"r²SCAN+rVV10": -2.2, "r²SCAN": -2.1, "PBEsol": -2.7, "LDA": -2.7, "HSE06": -2.3}, "d15_pm_per_V": {"r²SCAN+rVV10": -2.6, "r²SCAN": -2.4, "PBEsol": -3.1, "LDA": -3.2, "HSE06": -2.6}, "d33f_pm_per_V": {"r²SCAN+rVV10": 4.17, "r²SCAN": 4.04, "PBEsol": 4.81, "LDA": 4.78, "HSE06": 4.27}, "e31f_C_per_m2": {"r²SCAN+rVV10": -1.03, "r²SCAN": -0.98, "PBEsol": -1.13, "LDA": -1.19, "HSE06": -1.05}, "thickness_coupling_kt2_percent": {"r²SCAN+rVV10": 6.9, "r²SCAN": 6.5, "PBEsol": 7.8, "LDA": 8.3, "HSE06": 7.2}, "C33_GPa": {"r²SCAN+rVV10": 363, "r²SCAN": 362, "PBEsol": 333, "LDA": 349, "HSE06": 359}, "C11_GPa": {"r²SCAN+rVV10": 387, "r²SCAN": 385, "PBEsol": 358, "LDA": 375, "HSE06": 385}, "C12_GPa": {"r²SCAN+rVV10": 134, "r²SCAN": 131, "PBEsol": 129, "LDA": 137, "HSE06": 134}, "C13_GPa": {"r²SCAN+rVV10": 103, "r²SCAN": 101, "PBEsol": 103, "LDA": 108, "HSE06": 105}, "C44_GPa": {"r²SCAN+rVV10": 117, "r²SCAN": 118, "PBEsol": 107, "LDA": 111, "HSE06": 118}, "sound_speed_along_c_km_per_s": {"r²SCAN+rVV10": 10.96, "r²SCAN": 10.95, "PBEsol": 10.59, "LDA": 10.73, "HSE06": 10.92}, "gap_eV": {"r²SCAN+rVV10": 3.77, "r²SCAN": 3.78, "PBEsol": 3.12, "LDA": 3.32, "HSE06": 4.58}, "lattice_constants_A": {"r²SCAN+rVV10": [3.098, 4.965], "r²SCAN": [3.102, 4.972], "PBEsol": [3.107, 4.975], "LDA": [3.083, 4.935], "HSE06": [3.099, 4.96]}, "what_explains_them_in_r²SCAN+rVV10": {"c_over_a": 1.603, "mean_u": 0.3817, "least_and_most_buckling_of_a_column_A": [0.46, 0.72], "volume_per_cation_site_A3": 20.64, "density_g_per_cm3": 3.244, "by_element": {"Al": {"coordination": 3.9, "bond_A": 1.883, "bader_charge_e": 2.5, "born_charge_11_33_e": [2.55, 2.7], "shift_against_N_pm_per_MV_per_cm": 0.23, "shift_against_N_pm_per_percent_of_strain": 0.96}, "Li": {"coordination": 3.9, "bond_A": 2.022, "bader_charge_e": 0.87, "born_charge_11_33_e": [0.89, 0.97], "shift_against_N_pm_per_MV_per_cm": 0.2, "shift_against_N_pm_per_percent_of_strain": 0.55}, "P": {"coordination": 4.0, "bond_A": 1.685, "bader_charge_e": 3.48, "born_charge_11_33_e": [3.39, 3.49], "shift_against_N_pm_per_MV_per_cm": 0.14, "shift_against_N_pm_per_percent_of_strain": 0.52}, "N": {"coordination": 3.8, "bond_A": 1.87, "bader_charge_e": -2.47, "born_charge_11_33_e": [-2.51, -2.66]}}, "largest_shear_stress_that_the_held_shape_leaves_GPa": 0.2, "effective_polar_frequency_11_33_per_cm": [660, 600], "ions'_part_of_the_permittivity_33": {"linear": 5.16, "between fields of ±1 MV/cm": 5.16}, "with_the_ions_clamped": {"e33_C_per_m2": -0.42, "C33_GPa": 473}, "ions'_part_of_e33_C_per_m2": {"linear": 1.94, "between strains of ±0.5%": 1.94}}}}, "changes": {"from": "AlN, stress-free", "the wurtzite phase's static permittivity along c": {"r²SCAN+rVV10": 0.42, "r²SCAN": 0.43, "PBEsol": 0.49, "LDA": 0.48, "HSE06": 0.44, "methods_agree_on_the_sign": "yes"}, "the wurtzite phase's e33, in C/m²": {"r²SCAN+rVV10": 0.0, "r²SCAN": 0.0, "PBEsol": 0.01, "LDA": 0.03, "HSE06": 0.0, "methods_agree_on_the_sign": "too close to tell"}, "the wurtzite phase's d33 with its plane clamped, in pm/V": {"r²SCAN+rVV10": 0.25, "r²SCAN": 0.23, "PBEsol": 0.33, "LDA": 0.35, "HSE06": 0.25, "methods_agree_on_the_sign": "yes"}, "the wurtzite phase's thickness coupling kt², in %": {"r²SCAN+rVV10": 0.1, "r²SCAN": 0.1, "PBEsol": 0.2, "LDA": 0.4, "HSE06": 0.1, "methods_agree_on_the_sign": "too close to tell"}, "the wurtzite phase's C33, in GPa": {"r²SCAN+rVV10": -21, "r²SCAN": -22, "PBEsol": -21, "LDA": -22, "HSE06": -22, "methods_agree_on_the_sign": "yes"}}, "r²SCAN+rVV10_structure_of_the_wurtzite_phase": {"cell_A": [[9.294, 0.0, 0.0], [0.0, 10.732, 0.0], [0.0, 0.0, 9.93]], "fractional_positions": {"Al": "0.0004 0.9999 0.0003; 0.1683 0.2499 0.9984; 0.9997 0.1669 0.2497; 0.1685 0.4152 0.2478; 0.0048 0.9997 0.5002; 0.1725 0.2447 0.5019; 0.0005 0.1667 0.7502; 0.1678 0.4145 0.7468; 0.0014 0.4990 0.9984; 0.1670 0.7503 0.9987; 0.0022 0.6640 0.2525; 0.1681 0.9176 0.2543; 0.9978 0.5013 0.5049; 0.1621 0.7522 0.5033; 0.9991 0.6661 0.7507; 0.1682 0.9183 0.7499; 0.3335 0.9996 0.9944; 0.5007 0.2525 0.9977; 0.3344 0.1655 0.2516; 0.4936 0.4178 0.2441; 0.4939 0.2448 0.5065; 0.3371 0.1641 0.7495; 0.3359 0.4986 0.9979; 0.5028 0.7479 0.9945; 0.3316 0.6625 0.2492; 0.5013 0.9211 0.2546; 0.4992 0.7531 0.5004; 0.3341 0.6676 0.7466; 0.4982 0.9184 0.7487; 0.6664 0.0006 0.9994; 0.8326 0.2495 0.9988; 0.6658 0.1683 0.2510; 0.8368 0.4166 0.2512; 0.6619 0.0004 0.5019; 0.8328 0.2483 0.5023; 0.6632 0.1679 0.7492; 0.8304 0.4171 0.7493; 0.6655 0.5010 0.9925; 0.8311 0.7499 0.9961; 0.8301 0.9215 0.2543; 0.6659 0.4983 0.5041; 0.8363 0.7547 0.5000; 0.6681 0.6654 0.7477; 0.8338 0.9185 0.7498", "Li": "0.3329 0.9999 0.5028; 0.5040 0.4150 0.7498", "P": "0.3312 0.5012 0.5032; 0.6666 0.6660 0.2527", "N": "0.9978 0.9983 0.1910; 0.1655 0.2508 0.1897; 0.0011 0.1697 0.4403; 0.1811 0.4275 0.4443; 0.9998 0.0007 0.6916; 0.1669 0.2499 0.6908; 0.0002 0.1670 0.9416; 0.1687 0.4182 0.9374; 0.0013 0.4996 0.1915; 0.1681 0.7480 0.1910; 0.9975 0.6643 0.4409; 0.1571 0.9083 0.4377; 0.0010 0.4990 0.6927; 0.1654 0.7489 0.6926; 0.9984 0.6667 0.9438; 0.1640 0.9148 0.9431; 0.3349 0.9971 0.1878; 0.5023 0.2525 0.1919; 0.3332 0.1775 0.4341; 0.4820 0.4300 0.4436; 0.3326 0.9980 0.7076; 0.4998 0.2424 0.6894; 0.3340 0.1681 0.9438; 0.5016 0.4189 0.9568; 0.3299 0.5013 0.1892; 0.5163 0.7380 0.1960; 0.3329 0.6513 0.4437; 0.5100 0.9085 0.4365; 0.3219 0.5065 0.6664; 0.5017 0.7481 0.6880; 0.3344 0.6658 0.9388; 0.5027 0.9129 0.9438; 0.6668 0.0013 0.1899; 0.8320 0.2527 0.1903; 0.6656 0.1694 0.4406; 0.8329 0.4162 0.4395; 0.6679 0.9989 0.6925; 0.8338 0.2502 0.6920; 0.6672 0.1662 0.9413; 0.8335 0.4176 0.9430; 0.6678 0.5175 0.1989; 0.8155 0.7413 0.1972; 0.6674 0.6652 0.4221; 0.8327 0.9192 0.4418; 0.6779 0.5074 0.6847; 0.8339 0.7516 0.6890; 0.6682 0.6669 0.9385; 0.8335 0.9154 0.9429"}}, "run_times": ["one phase's search with PET-MAD, and its r²SCAN+rVV10 relaxations in our DFT code, 2 runs (96 atoms): 125 to 183 s each on 8 vCPUs (Intel Xeon).", "r²SCAN+rVV10 relaxations and responses to fields and strains, for 1 phase, in our DFT code (96 atoms): 633 s on 16 vCPUs (AMD EPYC).", "the phases relaxed again in r²SCAN, in our DFT code, with steps from PET-MAD (96 atoms): 52 s on 8 vCPUs (AMD EPYC).", "r²SCAN relaxations and responses to fields and strains, for 1 phase, in our DFT code (96 atoms): 410 s on 16 vCPUs (AMD EPYC).", "the phases relaxed again in PBEsol, in our DFT code, with steps from PET-MAD (96 atoms): 79 s on 8 vCPUs (Intel Xeon).", "PBEsol relaxations and responses to fields and strains, for 1 phase, in our DFT code (96 atoms): 428 s on 16 vCPUs (AMD EPYC).", "the phases relaxed again in LDA, in our DFT code, with steps from PET-MAD (96 atoms): 31 s on 8 vCPUs (AMD EPYC).", "LDA relaxations and responses to fields and strains, for 1 phase, in our DFT code (96 atoms): 465 s on 16 vCPUs (Intel Xeon).", "HSE06 relaxations and responses to fields and strains, for 1 phase, in our DFT code (96 atoms): 5,806 s on 16 vCPUs (AMD EPYC)."]}